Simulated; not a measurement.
{"formula": "HoCrB4", "space_group": "Pbam", "property": "Bader charges", "method": {"name": "r²SCAN, with Bader's analysis of the density", "program": "our DFT code", "known_error": "In our tests on ten compounds of lanthanides with 4f in the core, our DFT code's charge on the lanthanide was 0.03 to 0.08 e higher than VASP's, and no other element's differed by more."}, "notes": ["Sites are numbered by element in the order of the structure's list, and are given only where an element's atoms differ by 0.05 e or more.", "A Bader charge is not an oxidation state: in a salt it's usually smaller, and in an alloy it also counts how the atoms share the space.", "Our own script averages the atoms' charges, and gives any maximum of the density on a bond between two like atoms of a non-metal or metalloid to those atoms.", "Electrons between the atoms, as in an electride, count as an atom's unless the density has a maximum there.", "The remaining notes are on the crystal's structure and ground state.", "Ho is calculated as trivalent, with its 4f electrons held in the core, so their moment and levels are left out. Its PAW file is pslibrary's, regenerated with an added f projector that was set by agreement with VASP.", "r²SCAN can give a metal moments that are too large, or that the real one lacks, and can choose the wrong order."], "structure": {"cell": {"a": 5.92, "b": 11.447, "c": 3.439}, "sites": [["Ho", "4g", 0.1243, 0.1513, 0], ["Cr", "4g", 0.1265, 0.4172, 0], ["B", "4h", 0.0249, 0.6914, 0.5], ["B", "4h", 0.1134, 0.5467, 0.5], ["B", "4h", 0.1371, 0.9678, 0.5], ["B", "4h", 0.2171, 0.8153, 0.5]], "relaxed_in": "r²SCAN", "starting_structure": "a calculated one from the Materials Project"}, "values": {"mean_charges_e": {"Ho": 1.67, "Cr": 0.9, "B": -0.64}, "charges_of_unlike_sites_e": {"B1": -0.63, "B2": -0.69, "B3": -0.6, "B4": -0.65}, "mean_basin_volumes_Å3": {"Ho": 13.1, "Cr": 9.4, "B": 9.0}}, "ground_state": {"method": "r²SCAN", "program": "our DFT code", "energy_above_hull_meV_per_atom": 0, "magnetic_order_without_4f_moments": "antiferromagnetic"}, "run_times": {"this_property": ["Our DFT code, r²SCAN single point with Bader charges (24 atoms, 360 k-points, spin-polarised): 83 s on 16 vCPUs (AMD EPYC)."]}}